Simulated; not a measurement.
{"material": "amorphous Si₅₅H₄₅ at 1.650 g/cm³", "nominal_atomic_percent": {"H": 45.0, "Si": 55.0}, "how_its_cells_were_made": "Learned potentials (NEPs) cooled 6 melts of about 147 atoms (starting temperature 2300 to 2500 K) at 5 to 330 K/ps, at the stated density. Of several coolings of each, the amorphous one of lowest energy was annealed by the learned potential PET-MAD. The amorphous ones were 6 from NEP89. VASP, in r²SCAN+rVV10 without spin, then relaxed each glass's atoms at 0 K. Springs hindered gas molecules from forming while it was hot. The density is an input. So fast a quench leaves far more dangling bonds than a real film has, and the composition may really crystallise or unmix.", "cell": "Number 6 of 6. One cell's values scatter about the glass's.", "atoms_in_the_cell": {"H": 66, "Si": 81}, "structure": {"method": "A learned potential's quench, last relaxed in r²SCAN+rVV10 by our DFT code.", "cubic_cell_side_angstrom": 13.307, "positions_angstrom": {"H": [[5.07, 4.27, 3.83], [5.14, 3.23, 11.46], [2.19, 3.57, 12.81], [12.47, 5.98, 8.86], [4.84, 1.51, 3.49], [5.08, 5.79, 11.27], [12.74, 11.61, 10.71], [0.21, 5.86, 12.92], [0.52, 0.47, 10.71], [7.33, 4.36, 2.69], [4.55, 2.09, 5.81], [0.8, 1.79, 6.33], [0.53, 2.33, 4.12], [11.42, 0.49, 1.16], [1.45, 8.88, 9.82], [6.78, 13.27, 9.02], [12.71, 4.27, 4.9], [12.63, 3.34, 12.71], [12.14, 4.86, 1.38], [6.29, 4.0, 7.03], [8.89, 1.84, 10.41], [2.86, 5.58, 8.69], [8.76, 5.77, 9.2], [11.26, 1.52, 9.42], [0.08, 0.64, 8.31], [4.75, 4.42, 9.4], [10.42, 13.2, 7.21], [11.67, 0.2, 11.11], [4.58, 0.42, 10.72], [0.33, 3.11, 1.82], [10.32, 3.7, 9.04], [6.42, 6.44, 9.23], [8.07, 5.48, 6.35], [7.71, 4.94, 11.19], [13.2, 11.15, 5.03], [6.45, 8.22, 4.96], [8.3, 0.17, 5.5], [8.44, 4.09, 13.13], [12.55, 9.8, 9.3], [12.12, 12.04, 8.42], [4.37, 5.36, 0.54], [2.91, 4.25, 7.1], [6.22, 1.54, 7.47], [2.51, 3.76, 4.82], [4.32, 12.89, 13.03], [10.81, 5.45, 4.76], [0.95, 8.12, 5.76], [5.96, 0.96, 12.38], [6.18, 6.39, 3.47], [0.6, 7.49, 8.04], [10.67, 1.72, 5.97], [12.63, 4.74, 7.25], [2.72, 0.87, 8.55], [8.29, 3.58, 4.74], [5.79, 0.02, 5.63], [9.22, 7.28, 7.61], [7.45, 6.4, 1.94], [3.89, 2.24, 9.66], [5.03, 1.55, 1.09], [2.7, 1.06, 12.06], [2.25, 4.84, 2.62], [9.24, 10.87, 5.68], [3.66, 12.97, 3.95], [12.7, 3.41, 9.2], [2.59, 0.46, 1.33], [1.11, 3.08, 10.75]], "Si": [[6.54, 9.09, 7.74], [7.84, 0.69, 2.33], [5.85, 8.77, 11.46], [5.77, 6.89, 7.96], [11.84, 8.89, 10.24], [8.93, 8.45, 0.09], [5.39, 8.43, 0.61], [5.51, 0.88, 2.33], [2.55, 11.37, 10.94], [5.17, 0.98, 6.58], [9.21, 10.57, 1.06], [0.21, 0.51, 6.84], [3.56, 6.89, 8.72], [13.08, 7.35, 5.26], [1.74, 8.36, 8.45], [10.45, 12.86, 11.67], [11.34, 3.63, 12.03], [9.22, 7.93, 4.54], [0.24, 7.2, 2.96], [10.99, 7.39, 0.07], [0.94, 6.12, 11.64], [10.04, 5.97, 3.59], [11.7, 6.18, 1.93], [10.79, 12.53, 3.95], [5.42, 5.59, 4.45], [9.37, 11.67, 9.98], [3.64, 13.24, 11.76], [4.41, 7.06, 10.87], [11.17, 11.37, 0.04], [2.44, 10.08, 7.09], [11.4, 2.96, 9.76], [8.67, 5.95, 10.67], [5.62, 11.83, 2.08], [11.29, 8.83, 5.05], [2.68, 7.52, 12.28], [11.32, 1.07, 2.54], [2.7, 10.02, 3.3], [3.44, 13.18, 7.7], [8.62, 4.11, 3.39], [4.09, 10.2, 1.38], [0.16, 1.95, 2.74], [5.74, 10.33, 9.62], [2.06, 4.03, 11.4], [8.84, 8.7, 7.82], [7.54, 12.19, 0.79], [0.51, 12.42, 11.33], [10.82, 5.84, 11.61], [5.86, 9.49, 5.5], [2.35, 12.25, 3.92], [8.4, 12.72, 4.21], [8.39, 9.43, 3.0], [8.1, 8.13, 11.29], [7.36, 7.84, 1.63], [1.81, 12.23, 6.24], [3.56, 9.01, 5.27], [0.68, 9.99, 0.33], [12.28, 10.63, 3.95], [8.9, 1.27, 11.8], [11.35, 0.39, 5.92], [6.59, 5.33, 6.44], [9.55, 9.32, 9.93], [12.45, 6.65, 10.19], [1.34, 0.06, 2.05], [10.7, 11.82, 8.05], [2.75, 9.84, 12.72], [7.07, 12.21, 10.03], [3.77, 6.71, 0.84], [7.05, 13.3, 12.12], [0.52, 9.47, 2.56], [6.87, 10.95, 3.93], [2.29, 4.8, 5.87], [4.15, 3.5, 10.39], [3.67, 11.14, 8.86], [10.16, 10.11, 6.59], [3.39, 6.64, 4.86], [2.41, 6.32, 2.74], [12.08, 9.32, 12.52], [9.44, 2.35, 2.14], [13.27, 5.14, 5.97], [9.45, 2.99, 13.22], [0.08, 12.21, 0.37]]}}, "density": {"method": "It's an input.", "g_per_cm3": 1.65}, "pressure": {"method": "The static pressure at that density, in r²SCAN+rVV10 by our DFT code.", "known_error": "It was within 1.5 GPa of VASP's in 19 films. It depends on the quench, and isn't a prediction of a deposited film's stress.", "gpa": 1.2}, "thermal_conductivity": {"method": "Calculated by the harmonic theory of Allen and Feldman, in r²SCAN+rVV10 without spin, by our plane-wave PAW DFT code. That relaxed the cell's atoms again at its volume, to 0.003 eV/Å, and found its force constants by perturbation theory, at 500 eV and the k-point (¼, ¼, ¼). They were interpolated to 4×4×4 wavevectors, with the long-ranged forces of the Born charges. A mode's diffusivity sums its couplings to the others by the heat flux, and we gave that sum's delta function a Gaussian's standard deviation of 1.1 meV, which is four spacings of the lower half of the modes. The modes have Bose–Einstein statistics, and the structure is frozen at every temperature. Anharmonicity, the long free paths of sound waves, any electrons' heat and a film's interfaces are left out.", "known_error": "It failed its check, and can read far too low. For 17 films of silicon nitride, silicon and carbon at room temperature, it gave a median 0.7 of the measured value, and 0.4 to 1.0 for eight in ten. It told them apart no better than one constant does. Hydrogenated silicon came out at a third of the measured value, and a bulk diamond-like carbon at under a tenth. Three carbon films read 0.8 to 1.5 at room temperature, and 0.4 to 0.9 at 100 K.", "at_300_k_w_per_m_k": 0.381, "along_x_y_and_z_at_300_k_w_per_m_k": [0.446, 0.275, 0.422], "by_temperature_w_per_m_k": {"100 K": 0.243, "150 K": 0.301, "200 K": 0.339, "250 K": 0.364, "300 K": 0.381, "400 K": 0.402, "500 K": 0.413, "600 K": 0.42}}, "dielectric_response": {"method": "Perturbation theory in r²SCAN+rVV10 by our DFT code, on a shifted 2×2×2 mesh, with the ions' part from the harmonic modes at Γ. One soft mode can dominate that part in a cell.", "known_error": "These weren't checked against measurements, and defect levels in a quenched cell's gap can inflate them. In 16 cells the electronic constant was a median 7% above that of a method in VASP, and the static one 11%.", "electronic_dielectric_constant": 6.74, "static_dielectric_constant": 7.81, "mean_born_charges_e": {"H": -0.49, "Si": 0.4}}, "run_times": ["r²SCAN+rVV10 relaxation, perturbation theory with a field and Allen–Feldman sums in our DFT code (147 atoms): 2,166 s on 16 vCPUs (AMD EPYC)."]}